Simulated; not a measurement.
{"series": "MoOBr4* → MoOBr3* + Br*, on the clean faces of conductors", "what_changes": "the face", "about": "These values are gathered from the members' own records, and the series may have further members that aren't given here. A pair of members is compared in the methods that have both. The methods disagree on it if two put it in opposite orders, each by more than any stated margin, and it's otherwise too close to tell if one is within that margin. Signs are counted likewise. A percentage is null where the mean size is within the margin. Agreement between methods doesn't show that they're right.", "quantities": [{"quantity": "the reaction's energy, in eV", "methods_and_checks": ["Plane-wave PAW DFT. rev-vdW-DF2 made the structures and vibrations, from starts that learned potentials proposed, and r²SCAN+rVV10, optB88-vdW and RPBE are single points on those structures. optB88-vdW is close kin to rev-vdW-DF2, so their agreement shows little, and RPBE has no dispersion, so it binds large fragments too weakly. A star marks what is adsorbed. Each fragment is alone in its cell on a clean face, where a film that grows is crowded and rough. Energies are electronic, with no zero-point energy unless they say so. Against 9 binding energies of H, O and small molecules on Ru, Rh and Ir, derived from measurements, the mean absolute error was 0.33 eV (29% of the mean size) in rev-vdW-DF2, 0.49 (43%) in r²SCAN+rVV10, 0.33 (29%) in optB88-vdW and 0.29 (25%) in RPBE. In rev-vdW-DF2, all of them were too strong. RPBE's error is mostly that of NH₃ and two alkanes, which it binds too weakly or not at all. In rev-vdW-DF2, 7 differences between them of over 0.2 eV (0.61 on average) were 25% off, and 100% had the right sign. So rev-vdW-DF2 missed our pass mark (0.2 eV and 25%, with differences under 50% off and 85% right in sign). Trends between faces are barely tested. No measured case had a halogen, a precursor or a large ligand, or was on Mo or a compound. In all 26 whole reactions that were checked against tabulated enthalpies (of metal halides, carbonyls and RuO₄), all four methods put the way from the gaseous precursor to the film too far uphill, by a mean 1.6 to 1.9 eV a molecule (47% to 57% of the mean size). Their spread doesn't show this error, and how it's shared among the steps is unknown."], "members": [{"member": "Mo(110)", "rev-vdW-DF2": -1.42, "r²SCAN+rVV10": -1.54, "optB88-vdW": -1.37, "RPBE": -1.24}, {"member": "Mo(321)", "rev-vdW-DF2": -2.44, "r²SCAN+rVV10": -2.63, "optB88-vdW": -2.44, "RPBE": -2.42}, {"member": "Mo₃Si(110)", "rev-vdW-DF2": -0.71, "r²SCAN+rVV10": -0.71, "optB88-vdW": -0.65, "RPBE": -0.43}, {"member": "Mo₅Si₃(110)", "rev-vdW-DF2": -1.24, "r²SCAN+rVV10": -1.28, "optB88-vdW": -1.25, "RPBE": -1.22}, {"member": "hexagonal MoSi₂(10-11)", "note": "MoOBr4* moves an atom of the slab by 0.96 Å, so it doesn't simply lie on the face as that was cut. MoOBr3* moves an atom of the slab by 0.82 Å, so it doesn't simply lie on the face as that was cut. Br* moves an atom of the slab by 0.8 Å, so it doesn't simply lie on the face as that was cut.", "rev-vdW-DF2": -1.07, "r²SCAN+rVV10": -0.98, "optB88-vdW": -1.07, "RPBE": -0.88}, {"member": "tetragonal MoSi₂(110)", "rev-vdW-DF2": -0.68, "r²SCAN+rVV10": -0.71, "optB88-vdW": -0.68, "RPBE": -0.62}, {"member": "tetragonal MoSi₂(112)", "note": "MoOBr4* moves an atom of the slab by 1.15 Å, so it doesn't simply lie on the face as that was cut.", "rev-vdW-DF2": -1.45, "r²SCAN+rVV10": -1.51, "optB88-vdW": -1.32, "RPBE": -1.36}, {"member": "β-Mo₂N(001)", "rev-vdW-DF2": -1.15, "r²SCAN+rVV10": -1.19, "optB88-vdW": -1.12, "RPBE": -0.87}], "agreement": {"margin": 0.05, "all methods but RPBE": {"on_each_member's_sign": {"agree": 8, "disagree": 0}, "on_each_pair's_order": {"agree": 25, "disagree": 0, "too_close_to_tell": 3}}, "all methods": {"on_each_member's_sign": {"agree": 8, "disagree": 0}, "on_each_pair's_order": {"agree": 24, "disagree": 0, "too_close_to_tell": 4}}, "r²SCAN+rVV10 against rev-vdW-DF2": {"on_each_member's_sign": {"agree": 8, "disagree": 0}, "on_each_pair's_order": {"agree": 26, "disagree": 0, "too_close_to_tell": 2}, "mean_difference": -0.0488, "mean_absolute_difference_as_percent_of_the_mean_size": 5.6, "mean_absolute_difference_in_changes_between_members_as_percent_of_their_mean_size": 15.4}, "optB88-vdW against rev-vdW-DF2": {"on_each_member's_sign": {"agree": 8, "disagree": 0}, "on_each_pair's_order": {"agree": 25, "disagree": 0, "too_close_to_tell": 3}, "mean_difference": 0.0325, "mean_absolute_difference_as_percent_of_the_mean_size": 2.8, "mean_absolute_difference_in_changes_between_members_as_percent_of_their_mean_size": 8.5}, "RPBE against rev-vdW-DF2": {"on_each_member's_sign": {"agree": 8, "disagree": 0}, "on_each_pair's_order": {"agree": 24, "disagree": 0, "too_close_to_tell": 4}, "mean_difference": 0.14, "mean_absolute_difference_as_percent_of_the_mean_size": 11.0, "mean_absolute_difference_in_changes_between_members_as_percent_of_their_mean_size": 21.0}}}, {"quantity": "the barrier, as the rise from the reactants to the highest of them, the top and the products, in eV", "methods_and_checks": ["Plane-wave PAW DFT. rev-vdW-DF2 made the structures and vibrations, from starts that learned potentials proposed, and r²SCAN+rVV10, optB88-vdW and RPBE are single points on those structures. optB88-vdW is close kin to rev-vdW-DF2, so their agreement shows little, and RPBE has no dispersion, so it binds large fragments too weakly. A star marks what is adsorbed. Each fragment is alone in its cell on a clean face, where a film that grows is crowded and rough. Energies are electronic, with no zero-point energy unless they say so. Against 15 barriers of small molecules on Ru, Rh, Ir and NiAl, derived from measurements (three are those of functionals that match molecular beams, one of them RPBE), the mean absolute error was 0.41 eV (46% of the mean size) in rev-vdW-DF2, 0.50 (55%) in r²SCAN+rVV10, 0.35 (39%) in optB88-vdW and 0.16 (18%) in RPBE. On average rev-vdW-DF2 put the 7 from the gas 0.56 eV (77%) too low, the 5 splittings on the surface 0.29 eV (31%) too low and the 3 recombinations 0.28 eV (22%) too high. In rev-vdW-DF2, 29 differences between them of over 0.2 eV (0.87 on average) were 58% off, and 86% had the right sign. So rev-vdW-DF2 missed our pass mark (0.2 eV and 25%, with differences under 50% off and 85% right in sign). RPBE met it. Trends between faces are barely tested. No measured case had a halogen, a precursor or a large ligand, or was on Mo or a silicide. In all 26 whole reactions that were checked against tabulated enthalpies (of metal halides, carbonyls and RuO₄), all four methods put the way from the gaseous precursor to the film too far uphill, by a mean 1.6 to 1.9 eV a molecule (47% to 57% of the mean size). Their spread doesn't show this error, and how it's shared among the steps is unknown."]}]}